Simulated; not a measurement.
{"defect": "a vacancy of Ge", "passivant": "4 H", "place": "3.5 Å into the Ge from interface 1, Ge(001) under GeO₂", "stack": "GeO₂ on Ge(001)", "series": ["H at one Ge vacancy (at Ge74, a vacancy of Ge) in a stack of GeO₂ on Ge(001), by the number of passivating atoms"], "model": "The clean cell has 193 atoms and is 11.4 × 11.4 Å in the plane. It repeats 18 Å of Ge and 11 Å of amorphous GeO₂, with no vacuum. In the plane the Ge has r²SCAN's lattice constant (a = 5.677 Å). The film is one small, fully bonded network of about 3.6 g/cm³, which stands in for the glass. The channel's atoms with one, two and three bonds to O number 4, 4 and 0 at interface 1, and 1, 4 and 3 at interface 2. The cell is one of 48 networks that were annealed by switching bonds under a model of springs, with six H atoms on chosen sorts of site. The learned potential PET-MAD relaxed the lowest, and r²SCAN chose among eight for a low energy, a clean gap, a small field in the channel and a usual density. The cell was aged until 47 anneals and pushes with PET-MAD proposed nothing that r²SCAN put 0.01 eV lower. r²SCAN then relaxed its atoms and its period. A real interface has many local structures, and this is only one.", "method": "Plane-wave PAW DFT in our DFT code, with waves that fade out about a cutoff of 510 eV and end at 561, the one k-point (¼, ¼, ¼) and 0.01 eV of Gaussian smearing. The meta-GGA r²SCAN and the screened hybrid HSE06 each relaxed all the atoms, at a fixed lattice. The learned potential PET-MAD, which knows no charge, relaxed 62 starts of the bare defect and 56 with the passivant, and proposed their forms. Rough neutral single points, and then the relaxed states' orbitals, suggested which charges could be stable with the Fermi level between about -0.2 and 1.2 eV on HSE06's scale below. No charge past ±4 was tried, nor past ±2 in a cell that differs from the clean one only by an O atom or an added H. r²SCAN relaxed the likeliest forms, and any that were built by rule, with the charge +4, +3, +2, +1, 0, −1, −2, −3 or −4 when bare and 0 with the passivant. In each charge that the bare defect or the passivated one held, it also relaxed any new form among the lowest two that another learned potential found from those forms and 32 or more distortions. For the bare and the passivated defect that search had two rounds, whose starts and forms are counted together, repeats included. The second had more and other distortions, and handed up to twice as many forms to r²SCAN. HSE06 relaxed the lowest of them, and further starts. Each charge's lowest state was then solved again with a free spin and a search for lower electronic states. A charge counts only if it stays at the defect, and its periodic images are removed by this study's own solution of Komsa and Pasquarello's model for layered dielectrics. The single points are only of the charges that HSE06 holds. So small a cell can't show a shallow level. A layer's band edges are calculated apart, in the same functional on a k-mesh, and lined up by the potential at its inner atoms. They are the bulk material's, and lack a thin layer's confinement, though a monolayer's are those of the lone sheet. A crystal's have r²SCAN's shift from spin–orbit coupling, which nothing else has, and a glass's lie in the tails of its bands. No energy has vibrations or temperature.", "known_errors": "Against 10 measured activation energies of H₂'s reaction with dangling bonds and of the H's loss, with zero-point terms, HSE06 was 0.35 eV off on average (16% of their size). That missed our marks, but beat predicting no change between like cases. The others' mean misses were: HISS 0.36 eV (17%), r²SCAN 0.39 eV (18%). At the Si and Ge of a channel, its barriers counted from H₂ in the gas were on average 0.33 eV too low (21%), and its energies to free an H atom 0.48 eV too high (18%). Some of the measured barriers count from H₂ dissolved in the oxide, which could move that first error by 0.1 eV (6%) either way. Those are all in Si, SiGe, SiC or SiO₂, and no other material's, passivant's or step's energy was checked. r²SCAN's anharmonic X–H stretches were on average 2.6% from 12 measured ones, some of them on free surfaces. That failed our check, as it did no better between like cases than predicting no change. Against 10 measured levels of dangling bonds at Si and SiC under SiO₂, HSE06 was 0.58 eV off on average (28% of the gap). That failed our check, as it did no better between like cases than predicting no change. On Si its +1/0 levels were on average 0.31 eV too low (28%), and its 0/−1 levels 0.13 eV too high (12%). On SiC those of a C adatom over a second-layer C, which may not be the measured centre, were 2.01 eV too high (62%). Against 46 measured levels of main-group defects in bulk crystals, placed in the middle of such stacks' channels, HSE06 gave a value for 43, and was 0.13 eV off on average (7% of the gap). That missed our marks, but beat predicting no change between like cases. Against 24 measured levels of transition metals placed likewise, HSE06 was 0.18 eV off on average (13% of the gap). That passed our check. Against 9 measured levels in insulators, which are less surely assigned, HSE06 gave a value for 7, and was 0.54 eV off on average (8% of the insulator's calculated gap), mostly too low. That missed our marks, but beat predicting no change between like cases. Against 36 measured valence offsets at insulators, HSE06 was 0.73 eV off on average (36% of their size), mostly too low. That missed our marks, but beat predicting no change between like cases. HSE06's isotropic hyperfine couplings were a median of 22% from 9 measured ones. That missed our marks, but beat predicting no change between like cases. This stack's HSE06 barrier for holes from Ge into amorphous GeO₂, as a mean over its interfaces, is 0.64 eV (16%) under the median of 3 laboratories' measurements, which span 0.9 eV. A 4×4 k-mesh moved r²SCAN's formation energies of seven defects by up to 0.03 eV (about 1%) in a stack on Si that is 12 Å wide, and a Si vacancy's by 0.18 eV (about 5%) in one of 11 Å. The search for forms had one round unless the method says two, and it can miss a lower one, above all in a glass. After one round, a harder search put some charge over 0.1 eV lower in r²SCAN in 18 of 70 random defects, by 0.55 eV on average (19% of those formation energies) and up to 1.3. After two, a third round did so in 8 of 50 others, by 0.47 eV on average (23% of those formation energies) and up to 1.0. A state with fewer than two unpaired electrons had our DFT code's light search for lower electronic states, and its standard one lowered none of 180 such states. In 139 defects, VASP's r²SCAN levels on the same structures differed by 0.02 eV on average (0.8% of the first layer's HSE06 gap). In 73 cases drawn at random, a wider search from another seed found a passivated form over 0.1 eV lower in r²SCAN for 21, by up to 3.44 eV (74% of its binding energy). In 69 cases, VASP's r²SCAN binding energy on the same structures differed by 0.03 eV on average (0.5%).", "notes": ["The lone interstitial: In HSE06's charge +1 it brings the new bonds Ge50–H194 and Ge58–H194. In HSE06's charge −1 it brings the new bond Ge58–H194.", "Bare: In r²SCAN charge 0 lies 0.65 eV lower, by its relaxation alone, once the defect has moved to a site nearby, which isn't counted here.", "Bare: In r²SCAN charge −1 lies 0.29 eV lower, by its relaxation alone, once the defect has moved to a site nearby, which isn't counted here.", "Bare: At a level outside the gap of Ge, one of the two charges would in time give its carrier to those bands. It stays at the defect here, since this thin cell's gap is wider or its own atoms hold it.", "With the passivant: No other charge was run, as no form had an orbital at the defect that could take one in that range. This cell can't show a shallow level.", "Bare: In a separate study of the same states, a cell of twice the area moved HSE06's level −2/−3 by -0.18 eV (27% of the gap) and −3/−4 by -0.23 eV (35% of the gap). So the levels aren't converged to better than that."], "conventions": "Edges, levels and orbitals count from each functional's own valence edge of Ge, where that layer comes nearest to the bare defect, though a lone interstitial inside that layer counts from the edge at its own place. A built-in field makes that edge vary with depth, which moves any energy that changes the charge. A binding energy is what it takes to remove the passivant, and a reaction energy is negative where passivation gives energy off. An energy at an edge or at mid-gap has the Fermi level there in Ge, and each defect in its lowest held charge. Atoms keep their numbers in the clean stack, added ones follow those, and z runs across the layers. Each near atom is at its periodic image nearest the defect, so a bond may cross the cell's edge. An IAO charge is an atom's charge in our DFT code's intrinsic atomic orbitals.", "band_edges_eV": {"HSE06": {"Ge": {"valence": 0.0, "conduction": 0.67}, "amorphous GeO₂": {"valence": -3.54, "conduction": 1.65}}, "HISS": {"Ge": {"valence": 0.0}, "amorphous GeO₂": {"valence": -4.04, "conduction": 2.24}}, "TASK": {"Ge": {"valence": 0.0, "conduction": 0.73}, "amorphous GeO₂": {"valence": -3.12, "conduction": 2.11}}, "r²SCAN": {"Ge": {"valence": 0.0, "conduction": 0.26}, "amorphous GeO₂": {"valence": -2.87, "conduction": 1.07}}, "G₀W₀ from HSE06, in the bulk crystal, on HSE06's scale, with no like correction to the defect's levels": {"known_error": "G₀W₀'s edges aren't shown to be better than the hybrids'.", "Ge": {"valence": -0.51, "conduction": 0.27}}}, "binding_energy_eV": {"against 4 free H atoms": {"with both in charge 0": {"HSE06": 11.26, "HISS": 12.11, "r²SCAN": 11.36}, "at the valence edge": {"HSE06": 11.2, "HISS": 12.09, "r²SCAN": 11.11}, "at mid-gap": {"HSE06": 10.77, "HISS": 11.63, "r²SCAN": 10.91}, "at the conduction edge": {"HSE06": 10.11, "HISS": 10.78, "r²SCAN": 10.64}}, "against 4 separate atoms of interstitial H, as found at one place 6.3 Å into the Ge": {"at the valence edge, where HSE06 gives that the charge +1": {"HSE06": 7.21, "r²SCAN": 7.29}, "at mid-gap, where HSE06 gives that the charge −1": {"HSE06": 8.09, "r²SCAN": 7.61}, "at the conduction edge, where HSE06 gives that the charge −1": {"HSE06": 6.1, "r²SCAN": 7.09}}}, "effect on the gap of Ge": {"bare, it has a deep level in the gap; with the passivant, it is neutral across the gap": ["HSE06", "HISS", "r²SCAN"]}, "lowest_held_charges_as_the_Fermi_level_rises_through_that_gap": {"bare": {"HSE06": ["−1", "−2"], "HISS": ["−1", "−2"], "TASK": ["−1", "−2", "−3"], "r²SCAN": ["−1", "−2"]}, "passivated": {"HSE06": ["0"], "HISS": ["0"], "r²SCAN": ["0"]}}, "charge_transition_levels_eV": {"bare": {"+1/0": {"HSE06": -0.37, "HISS": -0.09, "TASK": -0.45, "r²SCAN": -0.49}, "0/−1": {"HSE06": -0.06, "HISS": -0.02, "TASK": -0.29, "r²SCAN": -0.25}, "−1/−2": {"HSE06": 0.23, "HISS": 0.55, "TASK": 0.24, "r²SCAN": 0.06}}, "passivated": "No deep level was found."}, "agreement_of_the_functionals": {"spread_of_the_binding_energy_at_mid-gap": "0.86 eV, or 8% of HSE06's binding energy", "all_give_the_reaction_with_the_elements_one_sign": true, "all_give_one_effect_on_the_gap": true}, "bare_at_mid-gap_in_HSE06": [{"charge": "−2", "net_spin_moment_mu_B": 0, "atoms": [{"atom": "Ge82", "bonds_angstrom": {"Ge93": 2.52, "Ge90": 2.527, "Ge77": 2.539}, "bond_angles_degrees": [88.7, 97.5, 103.4], "iao_charge": -0.23, "iao_charge_in_the_clean_stack": -0.05}, {"atom": "Ge68", "bonds_angstrom": {"Ge61": 2.485, "Ge60": 2.485, "Ge79": 2.603}, "bond_angles_degrees": [100.7, 102.3, 103.3], "iao_charge": 0.01, "iao_charge_in_the_clean_stack": 0.01}, {"atom": "Ge65", "bonds_angstrom": {"Ge57": 2.486, "Ge58": 2.494, "Ge73": 2.571}, "bond_angles_degrees": [97.8, 98.9, 104.4], "iao_charge": 0.0, "iao_charge_in_the_clean_stack": 0.0}, {"atom": "Ge83", "bonds_angstrom": {"Ge89": 2.508, "Ge92": 2.527, "Ge75": 2.562}, "bond_angles_degrees": [84.9, 103.7, 105.2], "iao_charge": -0.2, "iao_charge_in_the_clean_stack": -0.06}], "distances_across_the_defect_angstrom": {"Ge68–Ge65": 3.08, "Ge82–Ge83": 3.43, "Ge82–Ge65": 3.48, "Ge82–Ge68": 3.51, "Ge65–Ge83": 3.7, "Ge68–Ge83": 3.7}, "largest_move_of_a_host_atom_angstrom": {"within 5 Å": 0.44, "beyond": 0.16}, "localised_orbitals": [{"eV": -0.25, "spin": "both", "filling": 1.0, "share_on_the_near_atoms": 0.49, "largest_shares": {"Ge83": 0.1, "Ge65": 0.06, "Ge68": 0.06, "Ge89": 0.04}}, {"eV": 0.07, "spin": "both", "filling": 1.0, "share_on_the_near_atoms": 0.58, "largest_shares": {"Ge82": 0.17, "Ge83": 0.09, "Ge90": 0.05, "Ge85": 0.04}}, {"eV": 0.91, "spin": "both", "filling": 0.0, "share_on_the_near_atoms": 0.56, "largest_shares": {"Ge68": 0.14, "Ge65": 0.13, "Ge79": 0.07, "Ge73": 0.06}}], "included_correction_for_periodic_images_eV": 0.17}], "passivated_in_HSE06": [{"charge": "0", "net_spin_moment_mu_B": 0, "atoms": [{"atom": "H194", "bonds_angstrom": {"Ge82": 1.535}, "iao_charge": -0.07}, {"atom": "H195", "bonds_angstrom": {"Ge68": 1.527}, "iao_charge": -0.06}, {"atom": "H196", "bonds_angstrom": {"Ge65": 1.527}, "iao_charge": -0.06}, {"atom": "H197", "bonds_angstrom": {"Ge83": 1.539}, "iao_charge": -0.06}, {"atom": "Ge82", "bonds_angstrom": {"H194": 1.535, "Ge90": 2.44, "Ge93": 2.441, "Ge77": 2.458}, "bond_angles_degrees": [101.6, 102.1, 105.9, 107.6, 114.3, 123.6], "iao_charge": 0.01, "iao_charge_in_the_clean_stack": -0.05}, {"atom": "Ge68", "bonds_angstrom": {"H195": 1.527, "Ge79": 2.427, "Ge60": 2.438, "Ge61": 2.445}, "bond_angles_degrees": [104.5, 107.0, 108.6, 109.7, 112.2, 114.4], "iao_charge": 0.07, "iao_charge_in_the_clean_stack": 0.01}, {"atom": "Ge65", "bonds_angstrom": {"H196": 1.527, "Ge73": 2.409, "Ge57": 2.429, "Ge58": 2.435}, "bond_angles_degrees": [103.3, 107.6, 108.3, 111.1, 112.4, 113.6], "iao_charge": 0.06, "iao_charge_in_the_clean_stack": 0.0}, {"atom": "Ge83", "bonds_angstrom": {"H197": 1.539, "Ge89": 2.425, "Ge92": 2.453, "Ge75": 2.484}, "bond_angles_degrees": [95.2, 100.5, 110.1, 112.1, 116.8, 122.4], "iao_charge": 0.01, "iao_charge_in_the_clean_stack": -0.06}], "distances_across_the_defect_angstrom": {"Ge68–Ge65": 4.21, "Ge82–Ge68": 4.41, "Ge68–Ge83": 4.5, "Ge82–Ge83": 4.51, "Ge82–Ge65": 4.54, "Ge65–Ge83": 4.56}, "new_bonds_angstrom": {"Ge65–H196": 1.53, "Ge68–H195": 1.53, "Ge82–H194": 1.53, "Ge83–H197": 1.54}, "largest_move_of_a_host_atom_angstrom": {"within 5 Å": 0.28, "beyond": 0.09}, "included_correction_for_periodic_images_eV": 0.0, "near_atoms_angstrom": {"H194": [0.61, 0.74, 0.71], "H196": [-0.63, 0.6, -0.83], "H195": [0.59, -0.7, -0.8], "H197": [-0.56, -0.63, 0.97], "Ge82": [1.69, 1.51, 1.48], "Ge65": [-1.47, 1.47, -1.77], "Ge68": [1.49, -1.53, -1.72], "Ge83": [-1.56, -1.62, 1.59], "Ge73": [-2.79, 2.8, -0.25], "Ge75": [-2.75, -2.86, -0.2], "Ge79": [2.8, -2.91, -0.2], "Ge93": [3.08, -0.14, 2.63], "Ge77": [2.89, 2.85, -0.19], "Ge90": [0.39, 3.21, 2.64], "Ge61": [2.81, 0.0, -3.09], "Ge58": [0.03, 2.86, -3.08], "Ge57": [-2.84, -0.02, -3.11], "Ge92": [-0.06, -2.93, 3.03], "Ge60": [0.02, -2.86, -3.14], "Ge89": [-3.54, -0.51, 2.44], "Ge81": [-1.34, 4.21], "Ge84": [1.28, -4.22, 1.28], "Ge97": [1.69, -1.55, 4.07], "Ge67": [-1.39, -4.24, -1.7], "O158": [-0.45, 2.61, 4.07]}}], "hydrogen's_vibrations_in_r²SCAN": {"charge": "0", "stretches_with_only_that_bond's_atoms_moving_per_cm": [{"bond": "Ge83–H197", "length_angstrom": 1.537, "with_H": {"harmonic": 2049, "anharmonic_fundamental": 1965}, "with_D": {"harmonic": 1460, "anharmonic_fundamental": 1417}}], "harmonic_modes_of_its_H_with_all_other_atoms_held_per_cm": [497, 513, 521, 544, 562, 577, 607, 613, 2030, 2072, 2113, 2126], "their_zero_point_energy_eV": {"H": 0.792, "D": 0.56}}, "higher_forms_with_the_passivant": {"charge 0": {"r²SCAN": [{"net_spin_moment_mu_B": 0, "new_bonds_angstrom": {"Ge65–H196": 1.53, "Ge68–H195": 1.53, "Ge82–H194": 1.54, "Ge83–H197": 1.73, "Ge89–H197": 1.67}, "broken_bonds_angstrom": {"Ge83–Ge89": 3.16}}, {"eV_higher": 1.17, "net_spin_moment_mu_B": 0, "new_bonds_angstrom": {"Ge65–H196": 1.54, "Ge68–H195": 1.74, "Ge79–H195": 1.69, "Ge82–H194": 1.53, "Ge83–H197": 1.54}, "broken_bonds_angstrom": {"Ge68–Ge79": 2.83}}]}}, "run_times": ["r²SCAN relaxation in our DFT code, 30 runs (193 to 194 atoms): 119 to 2,552 s each on 16 vCPUs (AMD EPYC, AMD EPYC 9755, Intel Xeon).", "search of the defect's forms with the learned potential PET-MAD, 6 runs (192 to 196 atoms): 136 to 215 s each on 16 vCPUs (AMD EPYC, Intel Xeon).", "r²SCAN single point with a search for lower states in our DFT code, 6 runs (193 to 194 atoms): 159 to 633 s each on 16 vCPUs (AMD EPYC, Intel Xeon, Intel Xeon Platinum 8488C).", "r²SCAN rough single points on the proposed forms in our DFT code, 10 runs (192 to 196 atoms): 60 to 191 s each on 16 vCPUs (AMD EPYC, AMD EPYC 9755, Intel Xeon, Intel Xeon 6975P-C).", "r²SCAN relaxation in our DFT code, 55 runs (192 to 196 atoms): 12 to 37 s each on one H100.", "relaxations with a learned potential, and not DFT, 20 runs (192 to 196 atoms): 5 to 15 s each on one shared H100.", "r²SCAN single point with a search for lower states in our DFT code, 11 runs (192 to 196 atoms): 13 to 41 s each on one H100.", "HSE06 relaxation in our DFT code, 5 runs (193 to 194 atoms): 317 to 1,253 s each on 32 vCPUs (AMD EPYC, AMD EPYC 9755, Intel Xeon).", "HSE06 single point with a search for lower states in our DFT code (193 atoms): 48 s on one H200.", "HSE06 relaxation in our DFT code, 11 runs (192 to 196 atoms): 19 to 55 s each on one H100.", "HSE06 single point with a search for lower states in our DFT code, 10 runs (192 to 196 atoms): 42 to 61 s each on one H100.", "HISS single point with a search for lower states in our DFT code, 7 runs (192 to 196 atoms): 61 to 105 s each on one H100.", "HISS single point with a search for lower states in our DFT code (193 atoms): 60 s on one H200.", "TASK single point with a search for lower states in our DFT code, 6 runs (192 atoms): 15 to 19 s each on one H100.", "TASK single point with a search for lower states in our DFT code (193 atoms): 150 s on 16 vCPUs (AMD EPYC).", "r²SCAN displacements of hydrogen in our DFT code (196 atoms): 2,204 s on 16 vCPUs (AMD EPYC 9755)."]}